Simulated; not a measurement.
{"formula": "ScTaB4", "space_group": "Immm", "property": "optical response and colour of a metal", "method": {"name": "r²SCAN", "program": "dft", "known_error": "In our tests on 21 metals, its reflectance near 633 nm missed the measured one by 4 percentage points in the median, but by 19 to 28 in copper, TiN and AuAl₂, and in an earlier test by 38 in VN."}, "notes": ["The spectrum is that of independent particles, without local fields or spin–orbit coupling. The free electrons' damping isn't calculated, but taken as 0.1 eV. The transitions between bands are smeared by 0.1 eV, and their lifetimes, which would smooth peaks and dips, are left out.", "A reflectance is a flat surface's at normal incidence, and the colour is that of its mirror reflection in daylight. They and ε are means over polarisations. The film is free-standing and has that mean ε, and the sunlight is AM1.5G. The sphere is far smaller than the wavelength, and a value for a range is a mean over photon energy.", "The lowest plasmon is taken as the first energy at which ε₁ rises through zero with an ε₂ under 2, or under 5 if that zero is sharp. The strongest peak of energy loss can lie far higher. Over 8 eV ε₁ often grazes zero, so the plasmon can be many eV wide, and another zero could have counted. Its energy hasn't been tested against measurement."], "structure": {"cell": {"a": 3.092, "b": 5.355, "c": 6.784}, "sites": [["Sc", "2a", 0, 0, 0], ["Ta", "2c", 0.5, 0.5, 0], ["B", "8l", 0, 0.3345, 0.2513]], "relaxed_in": "r²SCAN", "starting_structure": "a calculated one, made by putting other elements into a structure from the Materials Project or the Crystallography Open Database and relaxing it with the learned potential PET-OMat"}, "values": {"unscreened_plasma_energy_of_free_electrons_eV": 4.49, "least_unscreened_plasma_energy_over_polarisations_eV": 4.42, "polarisation_of_plasmon_and_onset": "none, as they are those of the mean ε", "lowest_plasmon_eV": 22.2, "interband_onset_eV": null, "reflectance_percent": {"450 nm": 49, "550 nm": 53, "633 nm": 56, "650 nm": 56}, "permittivity_at_633_nm": {"ε1": -0.63, "ε2": 22}, "interband_ε2": {"0.5 eV": 28, "0.75 eV": 33, "1 eV": 36, "1.25 eV": 36, "1.5 eV": 27, "2 eV": 21, "3 eV": 14, "5 eV": 8.8}, "plasmonic_quality_−ε1/ε2_at_633_nm": 0.03, "colour_CIELAB": {"L*": 78, "a*": 1, "b*": 4, "C*": 4}, "sunlight_absorbed_by_an_opaque_piece_percent": 43, "daylight_through_a_10_nm_film_percent": 24, "width_of_hyperbolic_range_eV": 0.0, "absorption_of_a_small_sphere_in_water_um2_per_um3": {"400 to 700 nm": 15, "700 to 1350 nm": 4.7}, "mean_interband_ε2_from_800_to_2500_nm": 33}, "ground_state": {"method": "r²SCAN", "program": "dft", "energy_above_hull_meV_per_atom": 0, "magnetic_order": "none"}, "notes_on_the_results": {"notes": ["The free electrons' plasma energy is 4.49 eV (4.5 along a, 4.6 along b and 4.4 along c). The mean ε₁ first rises through zero at 0.74 eV, but with an ε₂ of 38 that is too damped to count as a plasmon. The lowest zero that is sharp, or has little loss, is the plasmon at 22.20 eV.", "Up to 8 eV, the mean ε₂ of the transitions between bands has a local peak of 37 at 1.1 eV. It is already over 1 at 0.3 eV, the lowest energy that is looked at, so no onset is given. A clear window, in which it stays under 1 just above the plasmon, is looked for only where the plasmon lies under 5 eV.", "The absorption of a small sphere of it in water has no strong, clear peak between 0.5 and 5 eV, but rises to 47 μm² per μm³ by 5 eV. The sphere's plasmon needs ε₁ near −3.5 and a small ε₂.", "From 2.36 eV to 3.68 eV, ε₁ is negative for one polarisation and positive for another, and that is the widest of several such stretches. But to count as hyperbolic it has to be larger in size than ε₂ in both, and no such range is 0.05 eV wide. Within that stretch it comes nearest at 3.39 eV, where ε is 1.2 + 11i along a, −1.4 + 10i along b and 1.6 + 12i along c."]}, "run_times": {"this_property": ["r²SCAN single point with independent-particle optics (6 atoms, 1,152 k-points, 31 empty bands): 5.8 min on 4 vCPUs (AMD EPYC)."]}}